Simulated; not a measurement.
{"formula": "C15H18ClIN2O2Pt", "space_group": "P-1", "property": "Bader charges", "method": {"name": "r²SCAN+rVV10, with Bader's analysis of the density", "program": "our DFT code", "known_error": "In our tests on over 100 crystals, our DFT code's and VASP's mean charges of an element differed by 0.01 e in the median, and by about 0.3 e at most, in perchlorates, where our DFT code's match a calculation with all the electrons."}, "notes": ["Sites are numbered by element in the order of the structure's list, and are given only where an element's atoms differ by 0.05 e or more.", "A Bader charge is not an oxidation state: in a salt it's usually smaller, and in an alloy it also counts how the atoms share the space.", "Our own script averages the atoms' charges, and gives any maximum of the density on a bond between two like atoms of a non-metal or metalloid to those atoms.", "The values leave out spin–orbit coupling.", "The remaining notes are on the crystal's structure and ground state.", "In a crystal of molecules, the gap in r²SCAN+rVV10 was typically 35 to 45% narrower than by G₀W₀ in our tests.", "With spin–orbit coupling a gap in r²SCAN+rVV10 is usually too narrow, so it needn't be nearer the real one than the gap without."], "caution": "The crystal's structure or ground state is in some doubt; see the notes after the results.", "values": {"mean_charges_e": {"N": -1.27, "H": 0.07, "Pt": 0.83, "C": 0.25, "O": -1.2, "I": -0.43, "Cl": -0.51}, "charges_of_unlike_sites_e": {"H1": 0.02, "H2": 0.14, "H3": 0.11, "H4": 0.05, "H5": 0.1, "H6": 0.03, "H7": 0.02, "H8": 0.14, "H9": 0.1, "H10": 0.07, "H11": 0.03, "H12": 0.05, "H13": 0.06, "H14": 0.12, "H15": 0.0, "H16": 0.11, "H17": 0.11, "H18": 0.06, "C1": 0.5, "C2": -0.01, "C3": 0.0, "C4": 0.48, "C5": 0.0, "C6": -0.17, "C7": 0.41, "C8": 0.52, "C9": -0.01, "C10": 1.59, "C11": -0.01, "C12": -0.02, "C13": -0.06, "C14": -0.01, "C15": 0.53, "O1": -1.24, "O2": -1.16}, "mean_basin_volumes_Å3": {"N": 11.1, "H": 6.3, "Pt": 15.2, "C": 9.7, "O": 15.0, "I": 49.5, "Cl": 29.5}}, "structure": {"cell": {"a": 7.983, "b": 9.213, "c": 11.928, "alpha": 86.25, "beta": 90.56, "gamma": 70.99}, "sites": [["N", "2i", 0.1064, 0.4215, 0.2435], ["N", "2i", 0.3718, 0.2715, 0.118], ["H", "2i", 0.04, 0.1527, 0.4072], ["H", "2i", 0.044, 0.5762, 0.616], ["H", "2i", 0.0606, 0.716, 0.0503], ["H", "2i", 0.1465, 0.7109, 0.4009], ["H", "2i", 0.1765, 0.1544, 0.8231], ["H", "2i", 0.2556, 0.0499, 0.4658], ["H", "2i", 0.1635, 0.2505, 0.481], ["H", "2i", 0.2372, 0.3091, 0.6557], ["H", "2i", 0.2193, 0.5825, 0.9344], ["H", "2i", 0.2572, 0.7764, 0.2885], ["H", "2i", 0.2849, 0.6955, 0.6278], ["H", "2i", 0.3006, 0.8526, 0.7002], ["H", "2i", 0.3568, 0.7344, 0.4257], ["H", "2i", 0.3591, 0.8444, 0.0952], ["H", "2i", 0.3914, 0.6626, 0.7612], ["H", "2i", 0.4257, 0.929, 0.9022], ["H", "2i", 0.4573, 0.4166, 0.8216], ["H", "2i", 0.4801, 0.198, 0.4497], ["Pt", "2i", 0.2801, 0.2055, 0.2765], ["C", "2i", 0.0251, 0.5094, 0.6896], ["C", "2i", 0.035, 0.6531, 0.1244], ["C", "2i", 0.0988, 0.2744, 0.8053], ["C", "2i", 0.1346, 0.4994, 0.1484], ["C", "2i", 0.132, 0.3579, 0.7123], ["C", "2i", 0.1715, 0.1592, 0.4253], ["C", "2i", 0.2742, 0.7025, 0.3654], ["C", "2i", 0.2732, 0.4135, 0.0758], ["C", "2i", 0.3013, 0.4694, 0.9687], ["C", "2i", 0.3636, 0.435, 0.4121], ["C", "2i", 0.3707, 0.734, 0.6825], ["C", "2i", 0.4339, 0.3768, 0.9057], ["C", "2i", 0.4579, 0.2786, 0.3756], ["C", "2i", 0.4637, 0.7681, 0.0489], ["C", "2i", 0.4993, 0.8167, 0.9421], ["O", "2i", 0.2913, 0.4614, 0.5015], ["O", "2i", 0.3638, 0.548, 0.335], ["I", "2i", 0.0543, 0.095, 0.1528], ["Cl", "2i", 0.4921, 0.9628, 0.2995]], "relaxed_in": "r²SCAN+rVV10", "starting_structure": "a measured one from the Crystallography Open Database"}, "ground_state": {"method": "r²SCAN+rVV10", "program": "our DFT code", "energy_above_hull_meV_per_atom": 204, "magnetic_order": "none"}, "notes_on_the_results": {"notes": ["The remaining notes are on the crystal's structure and ground state.", "The ground state's band edges weren't searched for again with spin–orbit coupling, so its gap with that may be too wide."]}, "run_times": {"this_property": ["Our DFT code, r²SCAN+rVV10 single point with Bader charges (80 atoms, 48 k-points): 2.2 min on 16 vCPUs (Intel Xeon)."]}}